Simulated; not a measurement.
{"step": "Cu(C2H5)* → Cu(C2H4)* + H*", "face": "Cu(111)", "about": "Part of a network of reactions for the thermal atomic layer deposition of Cu on itself. The slab was cut from the crystal at rev-vdW-DF2's lattice (a = 3.608 Å), and is 6.2 Å thick, with its lowest 50% of atoms held. In rev-vdW-DF2's tests of this slab with Cl, CO and an adatom, a finer k-mesh than the energies' moved an energy of adsorption by up to 0.02 eV (1.4%), a wider cell (where the site was the same) by 0.03 eV (2.2%), and more held layers by 0.04 eV (3.0%), where the percentages are of those energies' mean size.", "method": "Plane-wave PAW DFT in our DFT code. rev-vdW-DF2 made the structures and vibrations, from starts that learned potentials proposed, and r²SCAN+rVV10, optB88-vdW and RPBE are single points on those structures. optB88-vdW is close kin to rev-vdW-DF2, so their agreement shows little, and RPBE has no dispersion, so it binds large fragments too weakly. A star marks what is adsorbed. Each fragment is alone in its cell on a clean face, where a film that grows is crowded and rough. Energies are electronic, with no zero-point energy unless they say so. The slab is Cu64, with its lowest 32 atoms held, in a cell of 0.90 nm² by 25 Å, with a dipole correction. Its k-mesh is 2×2 shifted for structures and 4×4 shifted for energies, which are extrapolated from a Gaussian smearing of 0.2 eV. Each energy had a search for lower electronic states. rev-vdW-DF2's also tested for a magnet, and the other methods have spin only where it found one. Wavenumbers are with the slab held still, so by the reduced mass the stretch of a bond to one of its atoms is too low, by up to about half where that atom is much the lighter. Reactants and products are each at their lowest found, and apart, from runs that aren't among those timed here. Atoms count as bonded within 1.22 times the sum of their covalent radii plus 0.1 Å, and hollows of different stacking aren't told apart.", "search": "The learned potential PET-MAD began 18 scans and 40 guesses with the bonds half made, and refined the lowest, which it also tried at 24 other places. Another learned potential climbed from 32 copies of the lowest tops. DFT tried 3 of the lowest paths, and a lower one may exist. Moves between sites and conformers are taken to be faster than the step. One calculator jumped between all these structures, which is the likely cause of any warning on its trajectory's energy.", "known_errors": ["Against 15 barriers of small molecules on Ru, Rh, Ir and NiAl, derived from measurements (three are those of functionals that match molecular beams, one of them RPBE), the mean absolute error was 0.41 eV (46% of the mean size) in rev-vdW-DF2, 0.50 (55%) in r²SCAN+rVV10, 0.35 (39%) in optB88-vdW and 0.16 (18%) in RPBE. On average rev-vdW-DF2 put the 7 from the gas 0.56 eV (77%) too low, the 5 splittings on the surface 0.29 eV (31%) too low and the 3 recombinations 0.28 eV (22%) too high. In rev-vdW-DF2, 29 differences between them of over 0.2 eV (0.87 on average) were 58% off, and 86% had the right sign. So rev-vdW-DF2 missed our pass mark (0.2 eV and 25%, with differences under 50% off and 85% right in sign). RPBE met it. Trends between faces are barely tested. No measured case had a halogen, a precursor or a large ligand, or was on Mo or a silicide.", "In all 26 whole reactions that were checked against tabulated enthalpies (of metal halides, carbonyls and RuO₄), all four methods put the way from the gaseous precursor to the film too far uphill, by a mean 1.6 to 1.9 eV a molecule (47% to 57% of the mean size). Their spread doesn't show this error, and how it's shared among the steps is unknown.", "A random 162 steps were searched again on PET-MAD alone, about three times as hard and from another seed. In rev-vdW-DF2 its top was over 0.1 eV lower (about 14% of a typical barrier) in 24, and that much higher in 11. Only 10 of the lower ones were converged saddles that lead to the products, and those were at most 0.5 eV lower.", "As a test of the program alone, VASP made r²SCAN+rVV10 single points on the same structures for 1099 steps of smaller fragments without spin. Its barriers differed from our DFT code's by a mean 0.004 eV (0.6% of their mean size), and by at most 0.03."], "outcome": "The top is a saddle that was converged on DFT's forces, with a negative curvature along its mode. DFT relaxations from its two sides gave the structures before and after it. Those could stop at 0.05 eV/Å, so either may be a shelf and no true minimum.", "top_above_the_reactants_eV": {"rev-vdW-DF2": 0.82, "r²SCAN+rVV10": 0.75, "optB88-vdW": 0.89, "RPBE": 0.95, "range": "0.20 eV, 23% of their mean size (0.14 eV without RPBE)"}, "reaction_energy_eV": {"rev-vdW-DF2": -0.14, "r²SCAN+rVV10": -0.29, "optB88-vdW": -0.09, "RPBE": -0.05, "range": "0.24 eV, 168% of their mean size (0.20 eV without RPBE)", "signs": "agree"}, "rates": {"about": "By transition-state theory, at kT/h over the highest in free energy of the top and the two sides, with no tunnelling, diffusion or count of equivalent paths. Where two fragments meet, a constant is per site, and is to be multiplied by both coverages. The adsorbate's atoms vibrate harmonically on a rigid slab, with imaginary modes and those under 50 cm⁻¹ raised to that, which understates the entropy of what is loosely bound.", "°C": [200, 300, 400], "forward": {"rev-vdW-DF2_zero_point_change_to_the_top_eV": -0.15, "rev-vdW-DF2_prefactor_over_the_top_at_300_°C_per_s": "2.1e+12", "log10_rate_constant_per_s": {"rev-vdW-DF2": [5.1, 6.4, 7.3], "r²SCAN+rVV10": [5.8, 7.0, 7.9], "optB88-vdW": [4.4, 5.8, 6.8], "RPBE": [3.8, 5.3, 6.4], "range": [2.0, 1.7, 1.5], "range_without_RPBE": [1.4, 1.2, 1.1]}}, "backward": {"rev-vdW-DF2_zero_point_change_to_the_top_eV": -0.04, "rev-vdW-DF2_prefactor_over_the_top_at_300_°C_per_s": "2.8e+12", "log10_rate_constant_per_s": {"rev-vdW-DF2": [2.6, 4.4, 5.6], "r²SCAN+rVV10": [1.7, 3.6, 5.0], "optB88-vdW": [2.5, 4.3, 5.5], "RPBE": [2.2, 4.0, 5.3], "range": [0.9, 0.8, 0.6], "range_without_RPBE": [0.9, 0.8, 0.6]}}}, "in_rev-vdW-DF2": {"apart": {"Cu(C2H5)*": "Cu to 3 Cu", "Cu(C2H4)*": "Cu to 3 Cu", "H*": "H to 3 Cu"}, "along_the_path": {"before": {"eV_against_the_top_on_the_structures_mesh": -0.73, "parting_C5–H7_Å": 1.1, "bonded": "Cu to 3 Cu"}, "top": {"eV_against_the_top_on_the_structures_mesh": 0.0, "parting_C5–H7_Å": 1.48, "bonded": "Cu to 3 Cu"}, "after": {"eV_against_the_top_on_the_structures_mesh": -0.84, "parting_C5–H7_Å": 3.01, "bonded": "Cu to 3 Cu; H to 1 Cu"}}, "at_the_top": {"bonds_to_the_slab_Å": {"Cu1–Cu(s)": [2.36, 2.36, 2.57]}, "own_bonds_Å": {"Cu1–C2": 2.0, "C2–H3": 1.09, "C2–H4": 1.09, "Cu1–C5": 2.16, "C2–C5": 1.44, "C5–H6": 1.09, "Cu1–H7": 1.75, "C5–H8": 1.09}, "bader_charge_e": 0.08, "bader_charges_e": {"Cu1": 0.25, "C2": -0.17, "H3": 0.04, "H4": 0.04, "C5": -0.09, "H6": 0.05, "H7": -0.08, "H8": 0.05}, "work_function_eV": {"clean": 5.02, "with_it": 4.43}, "d_band_centre_of_the_bonded_atoms_when_clean_eV": -2.44, "largest_move_of_a_slab_atom_Å": 0.18, "wavenumbers_cm-1": "1023i 35 47 87 89 109 160 358 427 455 650 799 802 1028 1052 1143 1214 1276 1400 1445 3010 3039 3090 3131", "structure_Å": "Cu1 0.00 0.00 1.83; C2 0.08 -0.03 3.82; H3 0.15 1.00 4.17; H4 -0.78 -0.60 4.18; C5 1.27 -0.73 3.41; H6 1.30 -1.81 3.57; H7 1.51 -0.87 1.96; H8 2.23 -0.23 3.57; Cu(s) -0.50 -1.28 -0.10; Cu(s) -1.68 0.97 0.14; Cu(s) 0.86 1.07 -0.10"}}, "run_times": ["a search for a fragment's poses with the learned potential PET-MAD (72 atoms): 404 s on 16 vCPUs (AMD EPYC).", "a search for a step's saddles with the learned potential PET-MAD (72 atoms): 774 s on 16 vCPUs (Intel Xeon).", "rev-vdW-DF2 search for a saddle and its ends in our DFT code, with the learned potential PET-MAD choosing the steps (72 atoms): 701 s on 16 vCPUs (AMD EPYC).", "rev-vdW-DF2 relaxation of a slab in our DFT code (64 atoms): 33 s on 16 vCPUs (AMD EPYC).", "rev-vdW-DF2 single point on a slab in our DFT code, with a search for lower electronic states, 3 runs (64 to 72 atoms): 22 to 639 s each on 16 vCPUs (AMD EPYC, Intel Xeon).", "r²SCAN+rVV10 single point on a slab in our DFT code, with a search for lower electronic states, 2 runs (64 to 72 atoms): 210 to 228 s each on 16 vCPUs (AMD EPYC).", "optB88-vdW single point on a slab in our DFT code, with a search for lower electronic states, 2 runs (64 to 72 atoms): 73 to 246 s each on 16 vCPUs (Intel Xeon).", "RPBE single point on a slab in our DFT code, with a search for lower electronic states, 2 runs (64 to 72 atoms): 46 to 50 s each on 16 vCPUs (AMD EPYC).", "searches for saddles and their ends with a learned potential, and not DFT (72 atoms): 21 s on one shared H100.", "rev-vdW-DF2 force constants of an adsorbate by finite differences in our DFT code, 2 runs (72 atoms): 637 to 1,155 s each on 16 vCPUs (Intel Xeon)."]}